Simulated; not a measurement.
{"formula": "VO2", "space_group": "Imm2", "property": "shifts of the vibrations at Γ with pressure", "method": {"name": "harmonic modes at Γ, from force constants by displacements in r²SCAN+U, in cells with 2% less and more volume, with the shape and atoms relaxed, in the same magnetic order", "program": "The DFT code, with our own scripts for the modes and their slopes", "known_error": "We haven't tested a magnet's slopes against measurement, but in 14 insulators without moments, half of 62 measured slopes, all under 10 cm⁻¹ per GPa, were met within 0.4."}, "notes": ["A Grüneisen parameter is −d ln ν/d ln V, and a slope is that times the frequency over the bulk modulus, both at zero pressure and 0 K.", "In our tests, two codes' Grüneisen parameters differed by up to 0.15 for lines above 170 cm⁻¹, and mostly by up to 0.4 for those from 90 to 150, and none under 90 was compared. For a line near 90 cm⁻¹ that pressure softens fast, they were −5.9 and −4.4.", "Polar modes are taken at their transverse frequencies.", "The magnetic order lowers the symmetry, and so splits some lines. Their means are given.", "Wavevectors q are in the reciprocal axes of the conventional cell.", "The remaining notes are on the crystal's structure and ground state.", "r²SCAN+U can choose the wrong magnetic order, or give one to a crystal that really has none.", "A U can give moments to a compound with one d electron that really has none, as it does the metal SrVO₃, and VO₂, whose ions really pair.", "With a U, an order of the d orbitals can distort a crystal far more than it really does."], "caution": "Some of these results are doubtful; see the notes after them.", "structure": {"cell": {"a": 3.789, "b": 8.419, "c": 8.45}, "sites": [["V", "2a", 0, 0, 0], ["V", "2a", 0, 0, 0.4049], ["V", "4d", 0, 0.2954, 0.7015], ["O", "2b", 0, 0.5, 0.5465], ["O", "2b", 0, 0.5, 0.848], ["O", "4d", 0, 0.1523, 0.1945], ["O", "4d", 0, 0.1556, 0.5311], ["O", "4d", 0, 0.1598, 0.8472]], "relaxed_in": "r²SCAN+U (U = 1 eV on V)", "starting_structure": "a calculated one from the Materials Project"}, "values": {"highest_mode_slope_cm-1_per_GPa": null, "highest_mode_gruneisen_parameter": null, "least_gruneisen_parameter_of_modes_from_50_cm-1": null, "modes": [{"frequency_cm-1": 82, "symmetry": "B2", "allowed_in": "Raman and infrared", "gruneisen_parameter": -65.0, "slope_cm-1_per_GPa": -29.1, "kinetic_energy_and_motion": "V 51%, O 49%; stretches V–O"}, {"frequency_cm-1": 118, "symmetry": "B2", "allowed_in": "Raman and infrared", "gruneisen_parameter": -7.7, "slope_cm-1_per_GPa": -5.0, "kinetic_energy_and_motion": "V 76%, O 24%"}, {"frequency_cm-1": 177, "symmetry": "B1", "allowed_in": "Raman and infrared", "gruneisen_parameter": 1.5, "slope_cm-1_per_GPa": 1.4, "kinetic_energy_and_motion": "V 76%, O 24%"}, {"frequency_cm-1": 185, "symmetry": "A2", "allowed_in": "Raman", "gruneisen_parameter": 0.66, "slope_cm-1_per_GPa": 0.7, "kinetic_energy_and_motion": "V 72%, O 28%"}, {"frequency_cm-1": 196, "symmetry": "A1", "allowed_in": "Raman and infrared", "gruneisen_parameter": 0.75, "slope_cm-1_per_GPa": 0.8, "kinetic_energy_and_motion": "V 90%"}, {"frequency_cm-1": 210, "symmetry": "B2", "allowed_in": "Raman and infrared", "gruneisen_parameter": -1.92, "slope_cm-1_per_GPa": -2.2, "kinetic_energy_and_motion": "O 96%"}, {"frequency_cm-1": 239, "symmetry": "B1", "allowed_in": "Raman and infrared", "gruneisen_parameter": 1.46, "slope_cm-1_per_GPa": 1.9, "kinetic_energy_and_motion": "V 98%"}, {"frequency_cm-1": 253, "symmetry": "A2", "allowed_in": "Raman", "gruneisen_parameter": -0.29, "slope_cm-1_per_GPa": -0.4, "kinetic_energy_and_motion": "O 99%"}, {"frequency_cm-1": 293, "symmetry": "B1", "allowed_in": "Raman and infrared", "gruneisen_parameter": -0.26, "slope_cm-1_per_GPa": -0.4, "kinetic_energy_and_motion": "O 81%, V 19%"}, {"frequency_cm-1": 294, "symmetry": "B2", "allowed_in": "Raman and infrared", "gruneisen_parameter": 2.02, "slope_cm-1_per_GPa": 3.2, "kinetic_energy_and_motion": "O 97%"}, {"frequency_cm-1": 297, "symmetry": "A1", "allowed_in": "Raman and infrared", "gruneisen_parameter": -0.35, "slope_cm-1_per_GPa": -0.6, "kinetic_energy_and_motion": "O 90%"}, {"frequency_cm-1": 302, "symmetry": "B2", "allowed_in": "Raman and infrared", "gruneisen_parameter": 2.01, "slope_cm-1_per_GPa": 3.3, "kinetic_energy_and_motion": "O 73%, V 27%"}, {"frequency_cm-1": 334, "symmetry": "B2", "allowed_in": "Raman and infrared", "gruneisen_parameter": 2.05, "slope_cm-1_per_GPa": 3.8, "kinetic_energy_and_motion": "O 80%, V 20%"}, {"frequency_cm-1": 334, "symmetry": "A1", "allowed_in": "Raman and infrared", "gruneisen_parameter": 2.06, "slope_cm-1_per_GPa": 3.8, "kinetic_energy_and_motion": "O 61%, V 39%"}, {"frequency_cm-1": 347, "symmetry": "A2", "allowed_in": "Raman", "gruneisen_parameter": 0.33, "slope_cm-1_per_GPa": 0.6, "kinetic_energy_and_motion": "O 81%, V 19%"}, {"frequency_cm-1": 361, "symmetry": "B2", "allowed_in": "Raman and infrared", "gruneisen_parameter": 2.97, "slope_cm-1_per_GPa": 5.9, "kinetic_energy_and_motion": "V 66%, O 34%"}, {"frequency_cm-1": 368, "symmetry": "B1", "allowed_in": "Raman and infrared", "gruneisen_parameter": 0.24, "slope_cm-1_per_GPa": 0.5, "kinetic_energy_and_motion": "O 84%, V 16%"}, {"frequency_cm-1": 370, "symmetry": "A1", "allowed_in": "Raman and infrared", "gruneisen_parameter": 1.93, "slope_cm-1_per_GPa": 3.9, "kinetic_energy_and_motion": "O 81%, V 19%"}, {"frequency_cm-1": 377, "symmetry": "A1", "allowed_in": "Raman and infrared", "gruneisen_parameter": 1.83, "slope_cm-1_per_GPa": 3.8, "kinetic_energy_and_motion": "V 52%, O 48%"}, {"frequency_cm-1": 390, "symmetry": "A1", "allowed_in": "Raman and infrared", "gruneisen_parameter": 1.81, "slope_cm-1_per_GPa": 3.9, "kinetic_energy_and_motion": "O 59%, V 41%"}, {"frequency_cm-1": 424, "symmetry": "B2", "allowed_in": "Raman and infrared", "gruneisen_parameter": 0.67, "slope_cm-1_per_GPa": 1.6, "kinetic_energy_and_motion": "O 85%"}, {"frequency_cm-1": 457, "symmetry": "A1", "allowed_in": "Raman and infrared", "gruneisen_parameter": 0.99, "slope_cm-1_per_GPa": 2.5, "kinetic_energy_and_motion": "O 69%, V 31%"}, {"frequency_cm-1": 471, "symmetry": "A1", "allowed_in": "Raman and infrared", "gruneisen_parameter": 0.66, "slope_cm-1_per_GPa": 1.7, "kinetic_energy_and_motion": "O 92%"}, {"frequency_cm-1": 473, "symmetry": "B1", "allowed_in": "Raman and infrared", "gruneisen_parameter": 2.9, "slope_cm-1_per_GPa": 7.5, "kinetic_energy_and_motion": "O 77%, V 23%; stretches V–O"}, {"frequency_cm-1": 483, "symmetry": "B2", "allowed_in": "Raman and infrared", "gruneisen_parameter": 0.73, "slope_cm-1_per_GPa": 1.9, "kinetic_energy_and_motion": "O 87%"}, {"frequency_cm-1": 534, "symmetry": "A1", "allowed_in": "Raman and infrared", "gruneisen_parameter": 0.68, "slope_cm-1_per_GPa": 2.0, "kinetic_energy_and_motion": "O 92%"}, {"frequency_cm-1": 541, "symmetry": "B1", "allowed_in": "Raman and infrared", "gruneisen_parameter": 2.41, "slope_cm-1_per_GPa": 7.2, "kinetic_energy_and_motion": "O 94%; stretches V–O"}, {"frequency_cm-1": 561, "symmetry": "A2", "allowed_in": "Raman", "gruneisen_parameter": 2.04, "slope_cm-1_per_GPa": 6.3, "kinetic_energy_and_motion": "O 92%; stretches V–O"}, {"frequency_cm-1": 632, "symmetry": "B2", "allowed_in": "Raman and infrared", "gruneisen_parameter": -1.37, "slope_cm-1_per_GPa": -4.7, "kinetic_energy_and_motion": "O 63%, V 37%; stretches V–O"}, {"frequency_cm-1": 647, "symmetry": "B1", "allowed_in": "Raman and infrared", "gruneisen_parameter": 1.61, "slope_cm-1_per_GPa": 5.7, "kinetic_energy_and_motion": "O 98%; stretches V–O"}, {"frequency_cm-1": 672, "symmetry": "A1", "allowed_in": "Raman and infrared", "gruneisen_parameter": null, "slope_cm-1_per_GPa": null, "kinetic_energy_and_motion": "O 81%, V 19%; stretches V–O"}, {"frequency_cm-1": 681, "symmetry": "B2", "allowed_in": "Raman and infrared", "gruneisen_parameter": null, "slope_cm-1_per_GPa": null, "kinetic_energy_and_motion": "O 74%, V 26%; stretches V–O"}, {"frequency_cm-1": 705, "symmetry": "A1", "allowed_in": "Raman and infrared", "gruneisen_parameter": null, "slope_cm-1_per_GPa": null, "kinetic_energy_and_motion": "O 78%, V 22%; stretches V–O"}], "bulk_modulus_GPa": 183, "percent_change_of_axes_for_1_percent_of_volume": {"a": 0.26, "b": 0.37, "c": 0.37}}, "measured": ["Measured on VO2 (monoclinic M1, P21/c): bulk modulus 194 GPa (single crystal, 300 K, single-crystal XRD equation of state).", "Measured on VO2 (monoclinic M1, P21/c): bulk modulus 213 GPa (300 K, high-pressure powder XRD)."], "ground_state": {"method": "r²SCAN+U", "program": "dft", "energy_above_hull_meV_per_atom": 29, "magnetic_order": "antiferromagnetic"}, "notes_on_the_results": {"notes": ["The lines at 672, 681 and 705 cm⁻¹ move too unevenly on the two sides to have a single slope. Squeezing and stretching give Grüneisen parameters of −0.09 and −0.65 at 672 cm⁻¹; 0.18 and −0.16 at 681 cm⁻¹; −0.07 and −0.37 at 705 cm⁻¹. Any other figure for such a line is the mean of the two sides', and counts as no value.", "The line at 82 cm⁻¹ would turn imaginary within the range of volume, so its slope holds only close to the relaxed crystal.", "Its harmonic spectrum, by frozen waves, has a mode of 144i cm⁻¹ at q = (1/2, 0, 1/2), so the crystal may distort at 0 K, and all of this is for the undistorted structure.", "The remaining notes are on the crystal's structure and ground state.", "The crystal's relaxation began in space group I4/mmm with 12 atoms in the primitive cell, and didn't keep that symmetry.", "The crystal lies 29 meV per atom above another structure of this formula, one from our own calculations in space group P2_1/c.", "Another structure of this formula, a measured one (COD 3000344) in space group P2_1/c, lies 20 meV per atom below the crystal."]}, "run_times": {"this_property": ["r²SCAN+U relaxation in a fixed cell, 7 runs (24 atoms, 144 k-points, spin-polarised): from 40 s (1 step) to 2.7 min (6 steps) on 16 vCPUs (AMD EPYC), summing to 12 min.", "r²SCAN+U finite-difference Γ-point phonons with their ground state, 3 runs (24 atoms, 100 k-points, spin-polarised): 28 to 72 min each on 16 vCPUs (Intel Xeon), summing to 2.3 h.", "Together these used 40 vCPU-hours."]}}